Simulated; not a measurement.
{"formula": "Ag6Zn5Sn", "space_group": "P2/m", "property": "Mössbauer parameters", "of": {"nucleus": "119Sn"}, "method": {"name": "r²SCAN", "program": "dft", "known_error": "In our tests its isomer shifts missed 27 measured ones by 0.12 mm/s on average, and its splittings were typically a quarter off, and too large for tin(II)."}, "notes": ["The parameters are for atoms at rest. Velocities are for the γ ray of 23.87 keV. The splitting has the sign of eQVzz, for the excited level's tabulated quadrupole moment Q of −132 mb (Stone, IAEA, INDC(NDS)-0833, 2021).", "The isomer shift is against CaSnO₃ or SnO₂, from the density at the nucleus by a straight line that is fitted to the measured shifts of 27 sites. How well it ranks similar crystals hasn't been tested.", "Spin–orbit coupling is left out, which can move the gradients at and beside Sn. In our tests it moved some heavy elements' by next to nothing, and Bi's in Bi₂Se₃ by over half.", "The remaining notes are on the crystal's structure and ground state.", "r²SCAN puts grey tin, the reference for Sn, about 0.1 eV per atom too far below white tin, the metal (against the real difference in Mehl et al., arXiv:2010.07168). So a metal's formation energy can be about 0.1 eV too high for each Sn atom, as our fit to measured intermetallics also finds, with a wide scatter. That changes its energy above the hull only where elemental Sn is a competing phase."], "values": {"sites": {"Sn": {"isomer_shift_mm_per_s": 2.02, "quadrupole_splitting_mm_per_s": 0.46, "Vzz_1e21_V_per_m2": -5.48, "asymmetry": 0.24, "Vzz_axis": "at 39° to its shortest bond (to Ag)"}}}, "structure": {"cell": {"a": 4.731, "b": 6.069, "c": 7, "beta": 99.6}, "sites": [["Ag", "2i", 0, 0.2359, 0], ["Ag", "4o", 0.2707, 0.2418, 0.6465], ["Zn", "1d", 0.5, 0, 0], ["Zn", "2m", 0.2279, 0, 0.3199], ["Zn", "2n", 0.2164, 0.5, 0.3324], ["Sn", "1e", 0.5, 0.5, 0]], "relaxed_in": "r²SCAN", "starting_structure": "a calculated one from the Alexandria database"}, "ground_state": {"method": "r²SCAN", "program": "dft", "energy_above_hull_meV_per_atom": 70, "magnetic_order": "none"}, "notes_on_the_results": {"notes": ["At Sn, a coarser mesh of k-points changes the quadrupole splitting by 0.05 mm/s.", "By Löwdin's projections, Sn's valence shell holds 1.70 s and 3.65 p electrons, of which the p orbital along the axis of Vzz holds 1.25 electrons, and the two across it 1.20 each on average. These counts move charge from anions to cations, so they compare only between sites with like neighbours, and to about 0.03 electron. In our tests an imbalance of under 0.2 electron followed the gradient poorly. In a few test crystals an s electron was worth about +3.6 mm/s of shift, and a p electron −0.4."]}, "run_times": {"this_property": ["r²SCAN single point with electric field gradients, 2 runs (12 atoms): 12 s (432 k-points) and 44 s (972 k-points) on 16 vCPUs.", "r²SCAN single point (12 atoms, 490 k-points): 32 s on 16 vCPUs (AMD EPYC).", "Together these used 23 vCPU-minutes."]}}